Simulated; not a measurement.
{"material": "amorphous SiO₂/largely crystalline HfO₂ with an oxide layer of 75% La and 25% Sm", "family": "dipole layers between amorphous silica and largely crystalline hafnia", "design": {"dopant": "La", "codopant": "Sm", "share": 25}, "added_cations_1e14_per_cm2": {"La": 5.44, "Sm": 1.81}, "method": "Learned potentials made this structure. NEP89 quenched the two films, and PET-MAD relaxed them, and then, with every mass set to 25 u, melted the middle of the stack at 5000 K, held it at 3200 K for 4.5 ps, cooled it to 1400 K in 9 ps and then to 100 K, and relaxed it. r²SCAN in our DFT code at 500 eV (PAW, Γ point, dipole correction) then relaxed it for up to 12 steps, towards 0.12 eV/Å. Atoms tagged 0 stayed where the potentials put them, and those tagged 2 moved as one body. The undoped stacks' and crystalline oxides' values were calculated beforehand in our DFT code, with the same PAW files. A threshold shift is the vacuum step of a blank, which is the same stack with a layer of HfO₂, less this stack's. The learned potential is poor for open 4f shells, so it melted Y in place of Sm, and only the DFT relaxation tells the two apart. There Sm is trivalent, with its 4f electrons held in the core, so their levels are left out of the gap.", "check_against_measurements": "This method missed its check: for six elements, differences between mean shifts were 0.32 V off, where 0.25 was allowed and predicting no change gives 0.44. That supports a large change's direction, and not its size. The other quantities are unchecked. No measured shift was compared for Sm.", "limits": "There is no silicon channel, gate metal or fixed charge, and the layer was put at the interface by hand. The potentials have no explicit long-range electrostatics. PET-MAD's energies favour large dipoles more than r²SCAN's do, so it probably exaggerates differences between layers. The slab's free faces can set its gap. The melt's height is fixed by an assumed volume for each oxide, which the added thickness mostly repeats.", "note": "This is one small glass. Its step scatters from glass to glass by 0.6 to 1.2 V, depending on the layer, so only the mean of many is a prediction. A state's shares are as our DFT code divides it among the atoms, and another division would give other shares.", "caution": "Some of these results are doubtful; see the notes after them.", "zero_of_the_shifts": "The blank only adds HfO₂ to HfO₂, which should shift nothing, yet its vacuum step lies 0.26 ± 0.05 V from that of the stack with no layer, for an unknown cause. So the zero of these shifts is unsure by about that much, and those from the blank were mostly more negative than the measured ones.", "threshold_shift_of_all_cells_V": {"mean": -0.629, "standard_error": 0.072, "cells": 127, "mean_from_the_stack_with_no_layer": -0.373}, "r2SCAN": {"vacuum_step_hafnia_less_silica_eV": -0.328, "slab_gap_eV": 4.043, "highest_filled_state_shares": {"O": 0.95, "Si": 0.0, "Hf": 0.04, "Sm": 0.0, "La": 0.0}, "lowest_empty_state_shares": {"O": 0.56, "Si": 0.06, "Hf": 0.03, "Sm": 0.02, "La": 0.33}, "threshold_shift_V": -0.727, "largest_force_left_eV_per_angstrom": 0.318, "dopants": {"La": {"effective_coordination_number": 5.18, "oxygen_bond_angstrom": 2.417, "share_of_its_oxygens_on_Si": 0.48, "share_of_its_oxygens_on_Hf": 0.55}, "Sm": {"effective_coordination_number": 5.39, "oxygen_bond_angstrom": 2.367, "share_of_its_oxygens_on_Si": 0.4, "share_of_its_oxygens_on_Hf": 0.5}}, "Si_O_Si_bridges": 42, "oxygens_on_one_Si": 12, "O_O_bonds": 0}, "structure_from_the_learned_potentials": {"cell_angstrom": [10.5, 10.5, 30.0], "elements": "O Si O O O Si Si Si Si O O Si O O Si O O Si O O O Si O O O O O Si Si Si O O O O O Si O Si O Si O O O Si Si O O O Si Si O O Si O Si O O O O O O Si O O Si O O O O O O Si Hf O O Hf O Hf O Hf O O Hf O Hf O O O O O Hf Hf Hf O O Hf O O O Hf O Hf O Hf O O O O Hf Hf Hf Hf O Hf O O O Hf O O O O O Hf O Hf O O O O Hf O O O O Hf O O O O O Hf O O O O O O O Sm La La O O La O O La Sm O La O La O", "tags": "00010110100001111010110111100011010001011100000110011110100001100101011122221121112222111111222122112222111122111222211221212211111221112122221111111111111111111111", "positions_angstrom": [[9.705, 2.914, 5.501], [5.353, 4.503, 6.912], [2.316, 9.972, 6.026], [6.254, 3.107, 10.639], [0.91, 6.389, 7.842], [10.161, 7.747, 13.17], [8.15, 0.883, 13.485], [0.956, 6.766, 6.242], [2.334, 7.508, 11.713], [6.154, 0.969, 8.107], [7.594, 1.298, 5.939], [10.492, 2.656, 8.651], [0.578, 3.699, 7.556], [8.312, 8.98, 9.816], [6.876, 3.528, 12.062], [1.719, 7.41, 10.223], [2.409, 10.299, 10.468], [9.18, 1.547, 6.278], [5.044, 10.255, 10.468], [6.654, 5.392, 6.532], [1.476, 3.934, 12.317], [3.714, 10.128, 11.464], [1.204, 1.643, 9.029], [9.649, 8.928, 14.092], [10.34, 8.157, 16.324], [9.567, 1.359, 14.174], [9.286, 6.171, 10.046], [7.882, 5.614, 7.538], [3.874, 9.891, 6.562], [2.011, 6.292, 9.027], [1.29, 7.871, 12.871], [6.861, 6.962, 10.714], [5.508, 2.968, 6.395], [3.05, 6.063, 12.025], [10.183, 0.298, 5.928], [0.75, 9.684, 6.491], [4.953, 0.424, 5.86], [8.116, 7.358, 9.775], [9.308, 1.839, 7.876], [2.524, 4.609, 11.351], [10.378, 10.414, 10.53], [3.98, 4.005, 10.997], [0.666, 5.363, 5.419], [6.073, 1.426, 6.542], [3.725, 6.947, 6.725], [9.153, 5.271, 6.693], [5.13, 4.514, 8.533], [1.966, 4.901, 9.826], [8.738, 4.648, 10.029], [10.303, 4.247, 6.234], [4.221, 5.457, 6.267], [9.856, 3.471, 9.912], [1.122, 0.072, 9.492], [8.283, 10.481, 12.121], [4.897, 3.448, 9.786], [3.804, 10.355, 8.126], [8.17, 4.454, 11.574], [2.442, 7.147, 5.789], [4.506, 8.368, 6.487], [0.769, 9.697, 8.124], [0.193, 8.203, 6.025], [9.123, 9.572, 11.089], [7.052, 0.42, 14.547], [7.91, 7.113, 8.188], [4.909, 0.551, 9.076], [3.657, 8.478, 11.825], [7.689, 4.542, 8.759], [4.271, 2.039, 9.359], [3.37, 6.848, 8.321], [5.953, 4.391, 13.069], [9.498, 8.124, 11.732], [0.777, 7.535, 17.451], [0.95, 6.551, 24.142], [0.942, 2.549, 22.574], [0.95, 5.074, 22.758], [4.448, 1.297, 24.155], [4.577, 8.82, 18.893], [2.913, 0.687, 17.754], [2.7, 5.401, 24.574], [9.608, 10.295, 18.967], [3.077, 2.347, 16.837], [7.515, 1.171, 18.634], [6.198, 3.96, 23.048], [6.2, 0.149, 24.581], [0.947, 1.294, 24.154], [7.946, 10.328, 22.76], [0.575, 8.612, 18.697], [0.737, 3.748, 18.87], [6.16, 6.537, 20.552], [9.632, 0.629, 17.125], [6.272, 5.177, 19.011], [4.611, 2.566, 20.444], [7.949, 6.55, 24.145], [4.445, 7.798, 22.567], [0.948, 10.329, 22.753], [9.662, 5.028, 19.277], [2.697, 2.591, 24.529], [7.944, 2.551, 22.569], [2.711, 8.886, 20.974], [6.008, 10.325, 19.292], [6.201, 7.84, 24.522], [7.948, 1.299, 24.153], [4.449, 10.325, 22.766], [2.698, 3.959, 23.053], [1.303, 0.887, 19.087], [6.243, 9.049, 20.901], [2.703, 3.249, 20.821], [4.8, 3.712, 18.81], [6.198, 9.212, 23.05], [9.697, 9.215, 23.039], [5.768, 4.773, 15.308], [0.862, 2.423, 20.345], [4.888, 10.399, 16.938], [4.449, 6.545, 24.15], [2.692, 7.843, 24.52], [9.691, 2.595, 24.531], [7.944, 7.8, 22.56], [1.058, 7.762, 20.537], [6.678, 5.39, 16.936], [9.699, 5.406, 24.572], [4.448, 5.074, 22.759], [6.174, 2.847, 15.74], [9.699, 7.846, 24.51], [4.288, 7.508, 20.356], [4.445, 2.547, 22.569], [2.697, 9.211, 23.045], [9.69, 9.041, 20.869], [6.231, 1.242, 20.788], [8.079, 3.718, 18.737], [8.998, 4.112, 15.521], [7.957, 7.719, 20.409], [9.7, 0.151, 24.57], [6.199, 5.399, 24.573], [2.494, 6.456, 20.088], [9.885, 6.49, 20.601], [7.873, 2.382, 20.375], [2.694, 0.149, 24.573], [9.643, 3.708, 20.917], [7.948, 5.078, 22.757], [0.951, 7.8, 22.556], [6.195, 2.592, 24.524], [9.696, 3.962, 23.054], [6.319, 3.822, 20.852], [8.06, 6.332, 18.867], [6.477, 6.614, 14.534], [3.88, 0.421, 12.818], [2.221, 10.096, 16.227], [4.014, 5.313, 15.814], [7.893, 9.133, 18.904], [0.182, 10.207, 15.462], [4.408, 7.902, 16.801], [2.853, 4.67, 17.865], [9.574, 1.234, 20.356], [2.311, 7.193, 17.16], [5.618, 6.772, 12.455], [4.219, 0.949, 19.355], [4.632, 6.311, 18.524], [8.654, 6.442, 15.944], [8.1, 2.353, 16.74], [7.656, 2.373, 12.863], [9.91, 3.83, 13.445], [0.084, 6.068, 17.732], [4.805, 1.101, 15.015], [9.795, 6.262, 13.722]]}, "structure_after_r2SCAN": {"cell_angstrom": [10.5, 10.5, 30.0], "elements": "O Si O O O Si Si Si Si O O Si O O Si O O Si O O O Si O O O O O Si Si Si O O O O O Si O Si O Si O O O Si Si O O O Si Si O O Si O Si O O O O O O Si O O Si O O O O O O Si Hf O O Hf O Hf O Hf O O Hf O Hf O O O O O Hf Hf Hf O O Hf O O O Hf O Hf O Hf O O O O Hf Hf Hf Hf O Hf O O O Hf O O O O O Hf O Hf O O O O Hf O O O O Hf O O O O O Hf O O O O O O O Sm La La O O La O O La Sm O La O La O", "tags": "00010110100001111010110111100011010001011100000110011110100001100101011122221121112222111111222122112222111122111222211221212211111221112122221111111111111111111111", "positions_angstrom": [[9.705, 2.914, 5.501], [5.353, 4.503, 6.912], [2.316, 9.972, 6.026], [6.334, 2.976, 10.564], [0.91, 6.389, 7.842], [10.115, 7.662, 13.067], [8.403, 0.789, 13.36], [0.956, 6.766, 6.242], [2.286, 7.506, 11.696], [6.154, 0.969, 8.107], [7.594, 1.298, 5.939], [10.492, 2.656, 8.651], [0.578, 3.699, 7.556], [8.42, 8.994, 9.68], [7.028, 3.386, 11.962], [1.672, 7.392, 10.208], [2.432, 10.272, 10.436], [9.18, 1.547, 6.278], [5.052, 10.256, 10.463], [6.654, 5.392, 6.532], [1.7, 3.67, 12.174], [3.72, 10.076, 11.448], [1.204, 1.643, 9.029], [9.576, 8.754, 14.078], [11.096, 7.708, 15.717], [9.872, 1.223, 13.931], [9.36, 6.165, 9.967], [7.882, 5.614, 7.538], [3.874, 9.891, 6.562], [2.011, 6.292, 9.027], [1.262, 7.964, 12.841], [6.958, 7.01, 10.7], [5.508, 2.968, 6.395], [2.895, 6.025, 12.031], [10.183, 0.298, 5.928], [0.75, 9.684, 6.491], [4.953, 0.424, 5.86], [8.19, 7.376, 9.755], [9.308, 1.839, 7.876], [2.612, 4.564, 11.283], [10.422, 10.454, 10.533], [4.159, 4.17, 10.97], [0.666, 5.363, 5.419], [6.073, 1.426, 6.542], [3.725, 6.947, 6.725], [9.153, 5.271, 6.693], [5.13, 4.514, 8.533], [2.042, 4.87, 9.772], [8.772, 4.669, 9.992], [10.303, 4.247, 6.234], [4.221, 5.457, 6.267], [9.881, 3.476, 9.906], [1.148, 0.076, 9.481], [8.291, 10.381, 12.026], [4.974, 3.43, 9.773], [3.804, 10.355, 8.126], [8.198, 4.448, 11.504], [2.442, 7.147, 5.789], [4.506, 8.368, 6.487], [0.769, 9.697, 8.124], [0.193, 8.203, 6.025], [9.175, 9.554, 10.986], [7.43, 0.428, 14.546], [7.91, 7.113, 8.188], [4.909, 0.551, 9.076], [3.641, 8.418, 11.756], [7.689, 4.542, 8.759], [4.259, 2.049, 9.375], [3.37, 6.848, 8.321], [6.083, 4.188, 12.97], [9.564, 8.102, 11.601], [1.351, 7.155, 17.002], [1.428, 6.275, 23.718], [1.42, 2.273, 22.15], [1.428, 4.798, 22.334], [4.926, 1.021, 23.731], [4.891, 8.568, 18.516], [3.341, 0.028, 17.705], [3.178, 5.124, 24.15], [10.052, 10.014, 18.619], [3.455, 1.635, 16.665], [8.196, 0.769, 18.276], [6.676, 3.684, 22.624], [6.678, -0.127, 24.157], [1.425, 1.018, 23.73], [8.424, 10.052, 22.336], [1.088, 8.254, 18.208], [1.12, 3.346, 18.44], [6.658, 6.246, 20.153], [10.292, 0.205, 16.721], [6.704, 4.896, 18.626], [5.093, 2.272, 20.039], [8.427, 6.274, 23.721], [4.923, 7.522, 22.143], [1.426, 10.053, 22.329], [10.106, 4.69, 18.877], [3.175, 2.315, 24.105], [8.422, 2.274, 22.145], [3.151, 8.598, 20.543], [6.489, 10.018, 18.816], [6.679, 7.564, 24.098], [8.426, 1.023, 23.729], [4.927, 10.049, 22.342], [3.176, 3.682, 22.629], [1.705, 0.449, 18.85], [6.709, 8.747, 20.452], [3.169, 2.98, 20.337], [5.313, 3.366, 18.382], [6.676, 8.936, 22.626], [10.176, 8.939, 22.615], [5.945, 4.525, 15.065], [1.314, 2.096, 19.978], [5.648, 10.148, 16.812], [4.927, 6.269, 23.726], [3.17, 7.567, 24.096], [10.169, 2.318, 24.107], [8.422, 7.524, 22.136], [1.505, 7.467, 20.115], [6.913, 5.426, 16.546], [10.178, 5.129, 24.148], [4.926, 4.798, 22.335], [6.473, 2.704, 15.56], [10.177, 7.569, 24.086], [4.732, 7.215, 19.96], [4.923, 2.27, 22.145], [3.175, 8.935, 22.621], [10.167, 8.751, 20.422], [6.737, 0.974, 20.29], [8.505, 3.416, 18.334], [9.33, 3.972, 15.305], [8.423, 7.402, 19.983], [10.178, -0.126, 24.146], [6.677, 5.123, 24.149], [2.917, 6.132, 19.741], [10.33, 6.189, 20.171], [8.365, 2.1, 19.974], [3.172, -0.128, 24.149], [10.121, 3.428, 20.516], [8.426, 4.801, 22.333], [1.429, 7.523, 22.132], [6.673, 2.315, 24.1], [10.175, 3.686, 22.63], [6.788, 3.546, 20.457], [8.528, 5.996, 18.424], [5.975, 6.636, 14.317], [3.819, 0.341, 12.818], [3.008, 9.444, 16.008], [4.141, 4.578, 15.548], [8.377, 8.743, 18.438], [0.842, 9.858, 15.021], [4.87, 7.615, 16.383], [3.248, 4.349, 17.706], [10.046, 0.947, 20.047], [2.854, 6.673, 16.836], [5.467, 6.542, 12.223], [4.649, 0.58, 19.136], [5.04, 5.997, 18.248], [9.031, 6.268, 15.857], [8.524, 1.896, 16.253], [7.912, 2.275, 12.7], [10.136, 3.676, 13.258], [0.514, 5.769, 17.348], [5.004, 0.934, 15.044], [9.844, 6.126, 13.439]]}, "notes_on_the_results": {"known_limit": "Where our DFT code holds a lanthanide's 4f shell in the core, it uses pslibrary's PAW files with an added f projector. That projector was set by agreement with VASP, so a repeat in VASP isn't wholly independent. "}, "run_times": ["melt and quench of 2 cells with the learned potential PET-MAD, 64 runs (164 atoms): 2,258 to 6,462 s each on 4 vCPUs (AMD EPYC, Intel Xeon).", "r²SCAN relaxation in our DFT code, 128 runs (164 atoms): 135 to 974 s each on 16 vCPUs (AMD EPYC, Intel Xeon).", "HSE06 single point in our DFT code, 4 runs (164 atoms): 419 to 680 s each on 16 vCPUs (AMD EPYC, Intel Xeon)."]}